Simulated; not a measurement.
{"formula": "Na2PaTi2S6", "space_group": "C2/m", "property": "electric field gradients and quadrupole couplings", "method": {"name": "r²SCAN", "program": "dft", "known_error": "In our tests on 74 crystals, none a known magnet or with a U, 83 quadrupole couplings lay typically 10% from the measured ones, but small ones can be far off, and in four salts with nearly degenerate d orbitals Fe's Mössbauer splittings were mostly 1.6 to 3 times too large."}, "notes": ["The gradients are for atoms at rest. Vzz is the tensor's principal value of largest size. A coupling is the size of eQVzz/h, for the isotope's tabulated quadrupole moment Q (Stone, IAEA, INDC(NDS)-0833, 2021). A site's number counts its element's sites in the structure's order.", "Spin–orbit coupling is left out, which can move the gradients at and beside Pa. In our tests it moved some heavy elements' by next to nothing, and Bi's in Bi₂Se₃ by over half.", "The gradients are those of the magnetic state, whose order, uneven filling of the orbitals or slight distortion can give a site a gradient or an asymmetry that the structure's symmetry forbids. Where it makes a site's atoms differ, the largest is given. An NQR line leaves out the hyperfine field of that order, which would split it.", "The remaining notes are on the crystal's structure and ground state.", "Few compounds of Pa have been made, so a missing competing phase is likelier than usual.", "A partly filled 5f shell has several states in r²SCAN, and a calculation can end in one that is up to 0.1 eV per atom above the lowest, with another gap and another ranking of the magnetic orders.", "r²SCAN puts the filled 5f levels of protactinium too high and the empty ones too low, which can close a gap.", "Without a U, r²SCAN can turn an insulating sulfide or selenide with moments into a metal, as r²SCAN did GaV₄S₈ in our tests, though most such metals had no gap in HSE06 either.", "r²SCAN can give a metal moments that are too large, or that the real one lacks, and can choose the wrong order."], "caution": "Some of these results are doubtful; see the notes after them.", "values": {"sites": {"Na": {"Vzz_1e21_V_per_m2": -0.4, "asymmetry": 0.22, "Vzz_axis": "at 43° to its shortest bond (to S)", "isotope": "23Na", "quadrupole_coupling_size_MHz": 1.01, "highest_NQR_line_MHz": 0.509}, "Pa": {"Vzz_1e21_V_per_m2": null}, "Ti": {"Vzz_1e21_V_per_m2": 0.87, "asymmetry": 0.07, "isotope": "49Ti", "quadrupole_coupling_size_MHz": 5.2, "highest_NQR_line_MHz": 1.11}, "S1": {"Vzz_1e21_V_per_m2": -3.73, "asymmetry": 0.21, "isotope": "33S", "quadrupole_coupling_size_MHz": 6.25, "highest_NQR_line_MHz": 3.15}, "S2": {"Vzz_1e21_V_per_m2": -2.94, "asymmetry": 0.48, "isotope": "33S", "quadrupole_coupling_size_MHz": 4.93, "highest_NQR_line_MHz": 2.56}}}, "structure": {"cell": {"a": 6.349, "b": 11.126, "c": 7.071, "beta": 107.45}, "sites": [["Na", "4g", 0, 0.1645, 0], ["Pa", "2c", 0, 0, 0.5], ["Ti", "4h", 0, 0.3328, 0.5], ["S", "4i", 0.2788, 0, 0.2853], ["S", "8j", 0.2439, 0.175, 0.7142]], "relaxed_in": "r²SCAN", "starting_structure": "a calculated one from the Alexandria database"}, "ground_state": {"method": "r²SCAN", "program": "dft", "energy_above_hull_meV_per_atom": 22, "magnetic_order": "antiferromagnetic", "kind_of_order_is_decided_in_this_method": false}, "notes_on_the_results": {"notes": ["In 10²¹ V/m², Vzz comes out as +11.7 (asymmetry 0.11) at Pa. That isn't given as a value, since the f shell may be partly filled, and this calculation can't be relied on for which of its orbitals are filled.", "At Ti, S1 and S2, a coarser mesh of k-points may change the gradient by up to a quarter, or by 0.04 × 10²¹ V/m² where it is small.", "The remaining notes are on the crystal's structure and ground state.", "The ground state's moments on protactinium are the spins alone, without the orbital moments that spin–orbit coupling brings. The real moments on protactinium, and their order, may be quite different, or they may vanish.", "The magnetic order is undecided, since the lowest states are too close to rank with confidence."]}, "run_times": {"this_property": ["r²SCAN single point with electric field gradients, 2 runs (22 atoms, spin-polarised): 86 s (240 k-points) and 2.6 min (432 k-points) on 16 vCPUs (Intel Xeon)."]}}